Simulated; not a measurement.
{"formula": "CsK(ClO4)2", "space_group": "R-3m", "property": "Seebeck coefficient against doping and temperature", "of": {"carriers": "holes"}, "method": {"name": "Boltzmann equation at a constant relaxation time, on r²SCAN's bands with spin–orbit coupling", "program": "The DFT code and BoltzTraP2 26.3.1", "known_error": "In our only tests with gaps over 1 eV in r²SCAN, on three oxides and TiCoSb, whose gaps reach 2.2 eV, it fell short of all 14 measured coefficients, typically by a third."}, "notes": ["BoltzTraP2 interpolated the bands from 62 k-points that symmetry leaves distinct, and misses further points near the edges by about 1 meV.", "Each mass is that of one parabolic band with as many holes and the same conductivity or Seebeck coefficient.", "The values without an axis are for grains of all orientations side by side.", "While one sign of carrier conducts, the coefficient depends on how the relaxation time changes with energy, and not on its length. The second set of values has scattering in proportion to the density of states, which in doped crystals missed measurements by more, nearly always falling short, and sometimes had the wrong sign.", "Doping only moves the Fermi level in the static crystal's bands, which is crude at 10²¹ per cm³. Phonon drag and polarons are left out, and whether the crystal can be so doped or so heated isn't calculated.", "The remaining notes are on the crystal's structure and ground state.", "The gap in r²SCAN is typically 20 to 30% too narrow, by our tests."], "caution": "Some of these results are doubtful; see the notes after them.", "values": {"net_doping_per_cm3": [1e+18, 1e+19, 1e+20, 1e+21], "seebeck_coefficient_microvolt_per_K": {"300 K": [842, 644, 445, 249], "600 K": [896, 698, 499, 301], "900 K": [918, 719, 521, 322]}, "seebeck_coefficient_with_scattering_by_density_of_states_microvolt_per_K": {"300 K": [800, 602, 404, 211], "600 K": [877, 679, 480, 283], "900 K": [910, 711, 513, 314]}, "seebeck_coefficient_by_axis_microvolt_per_K": {"a": {"300 K": [865, 666, 468, 270], "600 K": [906, 708, 510, 310], "900 K": [923, 725, 526, 327]}, "c": {"300 K": [803, 605, 406, 209], "600 K": [871, 672, 474, 276], "900 K": [902, 703, 505, 306]}}, "conductivity_over_relaxation_time_1e18_per_ohm_m_s": {"300 K": [0.0016, 0.016, 0.16, 1.5], "600 K": [0.001, 0.01, 0.099, 0.96], "900 K": [0.00071, 0.0071, 0.071, 0.69]}, "conductivity_over_relaxation_time_by_axis_1e18_per_ohm_m_s": {"a": {"300 K": [0.0015, 0.015, 0.15, 1.5], "600 K": [0.0011, 0.011, 0.11, 1.0], "900 K": [0.00079, 0.0079, 0.079, 0.78]}, "c": {"300 K": [0.0018, 0.018, 0.18, 1.6], "600 K": [0.00085, 0.0085, 0.084, 0.8], "900 K": [0.00055, 0.0055, 0.055, 0.53]}}, "fermi_level_below_the_valence_band_top_eV": {"300 K": [-0.2, -0.14, -0.08, -0.02], "600 K": [-0.46, -0.34, -0.22, -0.1], "900 K": [-0.73, -0.55, -0.37, -0.19]}, "conductivity_mass_in_electron_masses": {"300 K": [17, 17, 18, 18], "600 K": [28, 28, 28, 29], "900 K": [40, 40, 40, 41]}, "seebeck_mass_in_electron_masses": {"300 K": [15, 15, 15, 14], "600 K": [11, 11, 11, 11], "900 K": [8.9, 8.9, 8.9, 8.7]}, "highest_power_factor_over_relaxation_time_1e10_W_per_m_K2_s": {"300 K": 9.4, "600 K": 8.7, "900 K": 7.2}, "doping_at_that_power_factor_per_cm3": {"300 K": 1e+21, "600 K": 1e+21, "900 K": 1e+21}, "seebeck_coefficient_at_that_power_factor_microvolt_per_K": {"300 K": 249, "600 K": 301, "900 K": 322}, "gap_of_these_bands_eV": 6.67}, "structure": {"cell": {"a": 5.724, "c": 21.769}, "sites": [["Cs", "3a", 0, 0, 0], ["K", "3b", 0, 0, 0.5], ["Cl", "6c", 0, 0, 0.2342], ["O", "6c", 0, 0, 0.1678], ["O", "18h", 0.1377, 0.8623, 0.2569]], "relaxed_in": "r²SCAN", "starting_structure": "a calculated one from the Materials Project"}, "ground_state": {"method": "r²SCAN", "program": "dft", "energy_above_hull_meV_per_atom": 21, "magnetic_order": "none"}, "notes_on_the_results": {"notes": ["The holes are so heavy that they may hop rather than move in bands, which the calculation assumes.", "The bands have a gap of 6.67 eV, against a gap of 6.68 eV without spin–orbit coupling.", "Within 0.3 eV of their top, the valence bands have maxima at Γ (one valley), at Γ (one valley, shared by 2 bands, 0.01 eV lower), at Γ (one valley, 0.06 eV lower) and at the zone-boundary point k = (0, 0, 1.5) (one valley, shared by 2 bands, 0.17 eV lower). Here k is in the reciprocal axes of the conventional cell. Valleys with a barrier of under 15 meV between them count as one.", "The highest power factor is sought among the dopings of 10¹⁷ to 10²¹ per cm³ that give the coefficient the carriers' own sign, and leave the Fermi level within 0.5 eV of the gap. At 300, 600 and 900 K it is still rising at one of those limits."]}, "run_times": {"this_property": ["r²SCAN+SOC single point with band energies, 3 runs (12 atoms, 4×4×4 k-mesh): from 7 s (bands at 12 k-points) to 20 s (bands at 46 k-points) on 16 vCPUs (AMD EPYC), summing to 36 s.", "BoltzTraP2, band interpolation and Boltzmann transport (12 atoms, 8 bands, 62 irreducible k-points): 4 s on 4 vCPUs (AMD EPYC).", "BoltzTraP2, band interpolation and search for valleys (12 atoms, 8 bands, 62 irreducible k-points): 3 s on 4 vCPUs (AMD EPYC).", "Together these used 10 vCPU-minutes."]}}